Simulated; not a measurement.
{"formula": "MgZnS2", "space_group": "R3m", "property": "Seebeck coefficient against doping and temperature", "of": {"carriers": "holes"}, "method": {"name": "Boltzmann equation at a constant relaxation time, on r²SCAN's bands with spin–orbit coupling", "program": "The DFT code and BoltzTraP2 26.3.1", "known_error": "In our only tests with gaps over 1 eV in r²SCAN, on three oxides and TiCoSb, whose gaps reach 2.2 eV, it fell short of all 14 measured coefficients, typically by a third."}, "notes": ["BoltzTraP2 interpolated the bands from 207 k-points that symmetry leaves distinct, and misses further points near the edges by about 1 meV.", "Each mass is that of one parabolic band with as many holes and the same conductivity or Seebeck coefficient.", "The values without an axis are for grains of all orientations side by side.", "While one sign of carrier conducts, the coefficient depends on how the relaxation time changes with energy, and not on its length. The second set of values has scattering in proportion to the density of states, which in doped crystals missed measurements by more, nearly always falling short, and sometimes had the wrong sign.", "Doping only moves the Fermi level in the static crystal's bands, which is crude at 10²¹ per cm³. Phonon drag and polarons are left out, and whether the crystal can be so doped or so heated isn't calculated.", "The remaining notes are on the crystal's structure and ground state.", "The gap in r²SCAN is typically 20 to 30% too narrow, by our tests."], "caution": "Some of these results are doubtful; see the notes after them.", "values": {"net_doping_per_cm3": [1e+18, 1e+19, 1e+20, 1e+21], "seebeck_coefficient_microvolt_per_K": {"300 K": [607, 410, 227, 91], "600 K": [720, 522, 328, 152], "900 K": [777, 579, 382, 194]}, "seebeck_coefficient_with_scattering_by_density_of_states_microvolt_per_K": {"300 K": [502, 309, 144, 57], "600 K": [637, 440, 251, 108], "900 K": [710, 512, 317, 148]}, "seebeck_coefficient_by_axis_microvolt_per_K": {"a": {"300 K": [603, 407, 223, 87], "600 K": [714, 516, 321, 146], "900 K": [769, 571, 374, 187]}, "c": {"300 K": [637, 441, 258, 111], "600 K": [758, 560, 364, 178], "900 K": [812, 614, 416, 223]}}, "conductivity_over_relaxation_time_1e18_per_ohm_m_s": {"300 K": [0.024, 0.24, 2.4, 22], "600 K": [0.022, 0.22, 2.2, 21], "900 K": [0.021, 0.21, 2.1, 21]}, "conductivity_over_relaxation_time_by_axis_1e18_per_ohm_m_s": {"a": {"300 K": [0.032, 0.32, 3.1, 27], "600 K": [0.029, 0.28, 2.8, 26], "900 K": [0.026, 0.26, 2.6, 25]}, "c": {"300 K": [0.0081, 0.082, 0.84, 11], "600 K": [0.01, 0.1, 1.0, 12], "900 K": [0.011, 0.11, 1.1, 12]}}, "fermi_level_below_the_valence_band_top_eV": {"300 K": [-0.11, -0.04, 0.02, 0.14], "600 K": [-0.28, -0.16, -0.04, 0.12], "900 K": [-0.49, -0.31, -0.13, 0.08]}, "conductivity_mass_in_electron_masses": {"300 K": [1.2, 1.2, 1.2, 1.3], "600 K": [1.3, 1.3, 1.3, 1.3], "900 K": [1.3, 1.3, 1.3, 1.4]}, "seebeck_mass_in_electron_masses": {"300 K": [2.4, 2.4, 2.6, 3.2], "600 K": [2.9, 2.9, 2.9, 3.1], "900 K": [3.0, 3.0, 3.0, 3.0]}, "highest_power_factor_over_relaxation_time_1e10_W_per_m_K2_s": {"300 K": 18, "600 K": 49, "900 K": 78}, "doping_at_that_power_factor_per_cm3": {"300 K": 8e+20, "600 K": 1e+21, "900 K": 1e+21}, "seebeck_coefficient_at_that_power_factor_microvolt_per_K": {"300 K": 102, "600 K": 152, "900 K": 194}, "gap_of_these_bands_eV": 3.01}, "structure": {"cell": {"a": 3.904, "c": 19.182}, "sites": [["Mg", "3a", 0, 0, 0], ["Zn", "3a", 0, 0, 0.4997], ["S", "3a", 0, 0, 0.378], ["S", "3a", 0, 0, 0.8721]], "relaxed_in": "r²SCAN", "starting_structure": "a calculated one from the Alexandria database"}, "ground_state": {"method": "r²SCAN", "program": "dft", "energy_above_hull_meV_per_atom": 34, "magnetic_order": "none"}, "notes_on_the_results": {"notes": ["The bands have a gap of 3.01 eV, against a gap of 3.03 eV without spin–orbit coupling.", "Within 0.3 eV of their top, the valence bands have maxima at Γ (one valley), at Γ (one valley, 0.02 eV lower) and at Γ (one valley, 0.10 eV lower).", "The highest power factor is sought among the dopings of 10¹⁷ to 10²¹ per cm³ that give the coefficient the carriers' own sign, and leave the Fermi level within 0.5 eV of the gap. At 600 and 900 K it is still rising at one of those limits."]}, "run_times": {"this_property": ["r²SCAN+SOC single point with band energies, 2 runs (4 atoms, 108 k-points): 7 s (bands at 64 k-points) and 9 s (bands at 58 k-points) on 4 vCPUs (AMD EPYC).", "r²SCAN+SOC single point with band energies (4 atoms, 108 k-points, bands at 113 k-points): 5 s on 16 vCPUs (AMD EPYC).", "BoltzTraP2, band interpolation and Boltzmann transport (4 atoms, 12 bands, 207 irreducible k-points): 8 s on 4 vCPUs (AMD EPYC).", "BoltzTraP2, band interpolation and search for valleys (4 atoms, 12 bands, 207 irreducible k-points): 4 s on 4 vCPUs (AMD EPYC).", "Together these used 3.2 vCPU-minutes."]}}